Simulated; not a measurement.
{"material": "amorphous SiO₂/largely crystalline HfO₂ with an oxide layer of 50% Ge and 50% Zr", "family": "dipole layers between amorphous silica and largely crystalline hafnia", "design": {"dopant": "Ge", "codopant": "Zr", "share": 50}, "added_cations_1e14_per_cm2": {"Ge": 3.63, "Zr": 3.63}, "method": "Learned potentials made this structure. NEP89 quenched the two films, and PET-MAD relaxed them, and then, with every mass set to 25 u, melted the middle of the stack at 5000 K, held it at 3200 K for 4.5 ps, cooled it to 1400 K in 9 ps and then to 100 K, and relaxed it. r²SCAN at 500 eV (PAW, Γ point, dipole correction) then relaxed it for up to 12 steps, towards 0.12 eV/Å. Atoms tagged 0 stayed where the potentials put them, and those tagged 2 moved as one body. The undoped stacks' and crystalline oxides' values were calculated beforehand in the DFT code, with the same PAW files. A threshold shift is the vacuum step of a blank, which is the same stack with a layer of HfO₂, less this stack's.", "check_against_measurements": "This method missed its check: for six elements, differences between mean shifts were 0.32 V off, where 0.25 was allowed and predicting no change gives 0.44. That supports a large change's direction, and not its size. The other quantities are unchecked. No measured shift was compared for Ge. No measured shift was compared for Zr.", "limits": "There is no silicon channel, gate metal or fixed charge, and the layer was put at the interface by hand. The potentials have no explicit long-range electrostatics. PET-MAD's energies favour large dipoles more than r²SCAN's do, so it probably exaggerates differences between layers. The slab's free faces can set its gap. The melt's height is fixed by an assumed volume for each oxide, which the added thickness mostly repeats.", "note": "This is one small glass. Its step scatters from glass to glass by 0.6 to 1.2 V, depending on the layer, so only the mean of many is a prediction. A state's shares are as the DFT code divides it among the atoms, and another division would give other shares.", "zero_of_the_shifts": "The blank only adds HfO₂ to HfO₂, which should shift nothing, yet its vacuum step lies 0.26 ± 0.05 V from that of the stack with no layer, for an unknown cause. So the zero of these shifts is unsure by about that much, and those from the blank were mostly more negative than the measured ones. This layer's mean shift is negative from the blank and positive from the stack with no layer, so the calculation doesn't show which way it moves a threshold.", "threshold_shift_of_all_cells_V": {"mean": -0.046, "standard_error": 0.062, "cells": 127, "mean_from_the_stack_with_no_layer": 0.218}, "r2SCAN": {"vacuum_step_hafnia_less_silica_eV": -1.512, "slab_gap_eV": 4.119, "highest_filled_state_shares": {"Si": 0.0, "O": 0.95, "Hf": 0.03, "Zr": 0.01, "Ge": 0.01}, "lowest_empty_state_shares": {"Si": 0.0, "O": 0.36, "Hf": 0.14, "Zr": 0.49, "Ge": 0.01}, "threshold_shift_V": 0.032, "largest_force_left_eV_per_angstrom": 0.108, "dopants": {"Ge": {"effective_coordination_number": 3.96, "oxygen_bond_angstrom": 1.753, "share_of_its_oxygens_on_Si": 0.4, "share_of_its_oxygens_on_Hf": 0.4}, "Zr": {"effective_coordination_number": 5.14, "oxygen_bond_angstrom": 2.096, "share_of_its_oxygens_on_Si": 0.1, "share_of_its_oxygens_on_Hf": 0.8}}, "Si_O_Si_bridges": 43, "oxygens_on_one_Si": 10, "O_O_bonds": 0}, "structure_from_the_learned_potentials": {"cell_angstrom": [10.5, 10.5, 29.0], "elements": "Si O Si O O O O O O Si O O Si O O O Si O O O Si O O O Si O O O O O Si O Si Si Si Si Si Si O O O O O Si Si O O O Si O O Si O Si Si O O Si O Si O O O O Si O O O O O Si O O Hf O O O O O O O O Hf Hf O Hf O O Hf O O O O O O O O O Hf Hf Hf Hf Hf Hf Hf O Hf O O O O O Hf Hf Hf Hf O O O Hf O O O Hf O O O Hf O O O O O Hf Hf O O O O Hf O Hf O O O O Zr O O O O O O Zr O O Ge O Ge O O O Ge Ge O O Zr Zr", "tags": "001010011000010001111111000001010000111000110110110101100110010001101110211221221112112121212112221212111221111211212211222211222212122112121221111111111111111111111111", "positions_angstrom": [[4.132, 8.754, 5.803], [2.688, 8.373, 5.101], [1.559, 8.121, 12.675], [7.721, 10.191, 6.164], [8.385, 8.07, 12.256], [3.812, 10.216, 6.411], [1.936, 1.716, 5.921], [4.103, 2.592, 10.124], [5.372, 8.788, 11.657], [5.612, 3.394, 6.515], [0.353, 2.418, 8.011], [10.269, 0.332, 6.517], [8.254, 7.881, 8.338], [9.366, 2.644, 10.218], [8.756, 3.938, 7.773], [3.432, 5.638, 8.221], [9.342, 2.672, 8.605], [1.757, 1.654, 10.488], [1.197, 4.182, 11.221], [6.612, 2.855, 10.468], [3.938, 8.93, 10.938], [5.094, 4.973, 10.366], [0.107, 2.115, 12.452], [1.304, 6.269, 9.678], [0.407, 1.832, 6.473], [3.043, 1.366, 8.191], [9.001, 9.326, 8.321], [4.945, 4.82, 6.092], [0.233, 7.231, 5.423], [1.466, 6.565, 12.275], [9.237, 6.753, 5.861], [3.435, 7.851, 9.807], [8.638, 3.799, 6.147], [2.546, 6.866, 8.846], [3.883, 5.871, 6.666], [1.753, 7.31, 5.948], [0.768, 5.723, 11.09], [6.55, 2.734, 12.081], [3.733, 10.408, 10.296], [9.83, 2.774, 5.646], [2.514, 5.866, 5.771], [5.71, 3.415, 8.119], [7.51, 10.094, 18.321], [1.422, 2.669, 11.696], [7.04, 8.724, 5.945], [5.709, 3.95, 12.72], [1.368, 8.204, 14.275], [8.46, 1.379, 8.127], [5.347, 3.513, 9.686], [8.825, 0.342, 11.655], [4.424, 7.41, 6.691], [8.305, 6.8, 11.255], [5.634, 8.903, 5.141], [5.579, 5.362, 11.893], [9.206, 1.927, 11.68], [9.16, 6.843, 7.484], [8.917, 5.226, 5.433], [3.173, 1.326, 9.778], [7.955, 7.353, 9.788], [3.354, 1.25, 6.622], [6.888, 8.104, 7.467], [9.669, 5.929, 11.193], [7.098, 3.296, 5.85], [4.581, 2.198, 6.111], [8.854, 0.055, 7.277], [2.624, 2.611, 12.766], [1.459, 3.22, 18.774], [1.863, 7.658, 7.568], [7.114, 5.864, 11.733], [2.996, 8.751, 12.297], [5.606, 0.802, 13.968], [8.114, 7.74, 5.198], [9.1, 1.524, 23.845], [3.631, 3.265, 19.597], [7.732, 4.249, 16.109], [6.291, 1.522, 23.895], [9.101, 5.027, 23.842], [5.02, 8.803, 19.755], [1.361, 3.273, 22.083], [3.856, 8.523, 23.846], [4.955, 10.444, 16.858], [7.829, 4.823, 20.278], [6.943, 0.22, 16.436], [10.395, 10.271, 23.471], [3.007, 5.148, 20.161], [4.092, 0.117, 19.789], [3.851, 1.529, 23.841], [5.253, 1.736, 19.887], [7.728, 1.524, 22.372], [5.0, 6.829, 18.234], [3.892, 6.772, 21.886], [0.125, 0.298, 19.142], [9.106, 8.525, 23.845], [5.38, 4.129, 18.794], [7.82, 6.611, 18.15], [3.848, 5.027, 23.846], [6.29, 5.022, 23.896], [3.886, 3.28, 21.886], [5.319, 8.06, 13.579], [5.145, 6.774, 23.471], [6.568, 8.201, 18.513], [2.479, 5.025, 22.37], [6.913, 3.002, 19.381], [9.005, 6.535, 19.773], [3.646, 7.07, 19.697], [6.611, 3.274, 22.082], [10.398, 6.774, 23.467], [2.446, 5.203, 16.588], [8.074, 1.503, 20.298], [6.63, 2.139, 17.578], [8.923, 3.176, 18.402], [9.137, 3.272, 21.888], [1.918, 3.326, 16.776], [10.279, 3.386, 19.834], [7.728, 5.024, 22.371], [1.212, 9.134, 18.628], [9.14, 10.272, 21.887], [1.041, 5.024, 23.893], [3.973, 0.511, 14.168], [8.91, 10.181, 19.766], [1.04, 1.523, 23.899], [6.297, 8.525, 23.897], [6.614, 10.273, 22.079], [5.14, 3.274, 23.469], [0.014, 5.259, 19.832], [6.036, 1.833, 15.136], [6.616, 6.775, 22.085], [5.148, 10.272, 23.47], [1.364, 10.274, 22.083], [3.89, 10.27, 21.888], [9.463, 7.183, 15.72], [9.14, 6.775, 21.885], [0.034, 3.41, 16.181], [2.483, 8.525, 22.372], [2.477, 1.524, 22.372], [2.704, 1.522, 20.332], [2.45, 8.657, 20.28], [1.367, 6.776, 22.077], [5.428, 5.438, 16.112], [10.391, 3.272, 23.472], [0.919, 9.258, 16.581], [7.732, 8.524, 22.373], [1.047, 8.522, 23.894], [10.07, 8.225, 19.271], [3.716, 2.709, 17.632], [8.62, 1.313, 16.133], [7.57, 6.466, 15.971], [8.088, 2.692, 12.559], [7.788, 8.361, 20.257], [9.503, 9.666, 14.295], [6.852, 8.427, 16.548], [2.045, 1.334, 15.624], [2.577, 7.548, 18.0], [5.392, 3.427, 16.539], [2.826, 10.364, 18.163], [3.683, 3.35, 15.19], [9.38, 9.456, 12.55], [6.794, 7.033, 14.273], [8.893, 2.981, 16.558], [4.643, 6.372, 12.695], [0.451, 9.024, 11.903], [3.97, 8.226, 15.254], [10.457, 8.532, 15.291], [3.014, 2.026, 14.32], [6.328, 9.916, 14.332], [5.799, 1.358, 12.486], [3.197, 10.05, 16.186], [3.81, 6.585, 16.544]]}, "structure_after_r2SCAN": {"cell_angstrom": [10.5, 10.5, 29.0], "elements": "Si O Si O O O O O O Si O O Si O O O Si O O O Si O O O Si O O O O O Si O Si Si Si Si Si Si O O O O O Si Si O O O Si O O Si O Si Si O O Si O Si O O O O Si O O O O O Si O O Hf O O O O O O O O Hf Hf O Hf O O Hf O O O O O O O O O Hf Hf Hf Hf Hf Hf Hf O Hf O O O O O Hf Hf Hf Hf O O O Hf O O O Hf O O O Hf O O O O O Hf Hf O O O O Hf O Hf O O O O Zr O O O O O O Zr O O Ge O Ge O O O Ge Ge O O Zr Zr", "tags": "001010011000010001111111000001010000111000110110110101100110010001101110211221221112112121212112221212111221111211212211222211222212122112121221111111111111111111111111", "positions_angstrom": [[4.132, 8.754, 5.803], [2.688, 8.373, 5.101], [1.602, 8.079, 12.66], [7.721, 10.191, 6.164], [8.437, 8.074, 12.24], [3.812, 10.216, 6.411], [1.936, 1.716, 5.921], [4.156, 2.553, 10.133], [5.404, 8.77, 11.632], [5.612, 3.394, 6.515], [0.353, 2.418, 8.011], [10.269, 0.332, 6.517], [8.254, 7.881, 8.338], [9.392, 2.651, 10.216], [8.756, 3.938, 7.773], [3.432, 5.638, 8.221], [9.342, 2.672, 8.605], [1.793, 1.625, 10.488], [1.22, 4.162, 11.173], [6.662, 2.876, 10.461], [3.962, 8.914, 10.932], [5.109, 4.958, 10.38], [0.157, 2.109, 12.446], [1.29, 6.263, 9.649], [0.407, 1.832, 6.473], [3.043, 1.366, 8.191], [9.001, 9.326, 8.321], [4.945, 4.82, 6.092], [0.233, 7.231, 5.423], [1.528, 6.532, 12.234], [9.237, 6.753, 5.861], [3.435, 7.837, 9.812], [8.638, 3.799, 6.147], [2.546, 6.866, 8.846], [3.883, 5.871, 6.666], [1.753, 7.31, 5.948], [0.787, 5.702, 11.066], [6.608, 2.735, 12.072], [3.757, 10.385, 10.286], [9.83, 2.774, 5.646], [2.514, 5.866, 5.771], [5.71, 3.415, 8.119], [7.523, 10.093, 18.295], [1.462, 2.661, 11.674], [7.04, 8.724, 5.945], [5.777, 3.949, 12.725], [1.382, 8.112, 14.259], [8.46, 1.379, 8.127], [5.375, 3.505, 9.689], [8.889, 0.338, 11.626], [4.424, 7.41, 6.691], [8.339, 6.794, 11.255], [5.634, 8.903, 5.141], [5.612, 5.356, 11.898], [9.256, 1.924, 11.673], [9.16, 6.843, 7.484], [8.917, 5.226, 5.433], [3.207, 1.307, 9.773], [7.986, 7.333, 9.787], [3.354, 1.25, 6.622], [6.888, 8.104, 7.467], [9.693, 5.903, 11.213], [7.098, 3.296, 5.85], [4.581, 2.198, 6.111], [8.854, 0.055, 7.277], [2.677, 2.629, 12.733], [1.464, 3.237, 18.735], [1.863, 7.658, 7.568], [7.137, 5.874, 11.732], [3.042, 8.724, 12.309], [5.641, 0.806, 13.942], [8.114, 7.74, 5.198], [9.089, 1.524, 23.821], [3.619, 3.269, 19.558], [7.738, 4.259, 16.113], [6.28, 1.522, 23.871], [9.09, 5.026, 23.818], [5.001, 8.817, 19.726], [1.35, 3.273, 22.059], [3.845, 8.523, 23.822], [4.973, 10.47, 16.84], [7.802, 4.846, 20.254], [6.964, 0.228, 16.414], [10.384, 10.271, 23.447], [3.003, 5.148, 20.143], [4.078, 0.124, 19.768], [3.84, 1.529, 23.817], [5.245, 1.738, 19.867], [7.717, 1.524, 22.348], [4.995, 6.828, 18.228], [3.881, 6.772, 21.862], [0.12, 0.296, 19.112], [9.095, 8.525, 23.821], [5.371, 4.128, 18.775], [7.816, 6.632, 18.126], [3.837, 5.027, 23.822], [6.279, 5.022, 23.872], [3.874, 3.28, 21.862], [5.343, 8.069, 13.566], [5.134, 6.773, 23.448], [6.559, 8.212, 18.491], [2.468, 5.024, 22.346], [6.909, 3.007, 19.366], [9.0, 6.535, 19.747], [3.63, 7.076, 19.663], [6.6, 3.274, 22.058], [10.386, 6.773, 23.443], [2.47, 5.193, 16.549], [8.061, 1.497, 20.274], [6.643, 2.149, 17.559], [8.943, 3.171, 18.392], [9.126, 3.272, 21.864], [1.927, 3.33, 16.732], [10.305, 3.368, 19.821], [7.716, 5.024, 22.347], [1.202, 9.132, 18.592], [9.129, 10.272, 21.864], [1.03, 5.024, 23.869], [4.006, 0.52, 14.122], [8.907, 10.178, 19.743], [1.029, 1.522, 23.875], [6.286, 8.525, 23.873], [6.603, 10.272, 22.056], [5.129, 3.274, 23.445], [-0.006, 5.243, 19.829], [6.055, 1.839, 15.112], [6.605, 6.775, 22.061], [5.137, 10.272, 23.446], [1.353, 10.274, 22.059], [3.879, 10.27, 21.865], [9.476, 7.186, 15.702], [9.129, 6.775, 21.861], [0.039, 3.434, 16.168], [2.472, 8.525, 22.348], [2.466, 1.524, 22.348], [2.686, 1.52, 20.298], [2.427, 8.664, 20.249], [1.356, 6.775, 22.054], [5.435, 5.447, 16.108], [10.38, 3.272, 23.448], [0.942, 9.261, 16.539], [7.721, 8.524, 22.349], [1.036, 8.522, 23.871], [10.062, 8.229, 19.248], [3.715, 2.695, 17.6], [8.632, 1.331, 16.109], [7.582, 6.465, 15.956], [8.141, 2.68, 12.562], [7.77, 8.362, 20.235], [9.566, 9.671, 14.264], [6.848, 8.437, 16.53], [2.086, 1.361, 15.584], [2.565, 7.526, 17.978], [5.401, 3.441, 16.527], [2.827, 10.344, 18.13], [3.724, 3.368, 15.15], [9.441, 9.454, 12.521], [6.818, 7.047, 14.263], [8.903, 2.995, 16.556], [4.68, 6.361, 12.71], [0.51, 9.002, 11.887], [3.998, 8.243, 15.248], [10.486, 8.515, 15.259], [3.068, 2.043, 14.28], [6.356, 9.921, 14.31], [5.857, 1.355, 12.461], [3.222, 10.072, 16.159], [3.812, 6.589, 16.52]]}, "run_times": ["melt and quench of 2 cells with the learned potential PET-MAD, 64 runs (168 atoms): 2,109 to 6,136 s each on 4 vCPUs (AMD EPYC, Intel Xeon).", "r²SCAN relaxation, 128 runs (168 atoms): 109 to 1,569 s each on 16 vCPUs (AMD EPYC, Intel Xeon).", "HSE06 single point, 4 runs (168 atoms): 424 to 1,477 s each on 16 vCPUs (AMD EPYC, Intel Xeon)."]}